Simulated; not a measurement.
{"formula": "Sc6NiSn2", "space_group": "P-62m", "property": "Mössbauer parameters", "of": {"nucleus": "119Sn"}, "method": {"name": "r²SCAN", "program": "dft", "known_error": "In our tests its isomer shifts missed 27 measured ones by 0.12 mm/s on average, and its splittings were typically a quarter off, and too large for tin(II)."}, "notes": ["The parameters are for atoms at rest. Velocities are for the γ ray of 23.87 keV. The splitting has the sign of eQVzz, for the excited level's tabulated quadrupole moment Q of −132 mb (Stone, IAEA, INDC(NDS)-0833, 2021).", "The hyperfine field rests on the calculated magnetic order, leaves out its orbital and dipolar parts, and isn't given as a value. At Sb in Pd₂MnSb it was 15% too large (Phys. Rev. C 13, OSTI 7362589).", "The isomer shift is against CaSnO₃ or SnO₂, from the density at the nucleus by a straight line that is fitted to the measured shifts of 27 sites. How well it ranks similar crystals hasn't been tested.", "Spin–orbit coupling is left out, which can move the gradients at and beside Sn. In our tests it moved some heavy elements' by next to nothing, and Bi's in Bi₂Se₃ by over half.", "The gradients are those of the magnetic state, whose order, uneven filling of the orbitals or slight distortion can give a site a gradient or an asymmetry that the structure's symmetry forbids.", "The remaining notes are on the crystal's structure and ground state.", "r²SCAN can give a metal moments that are too large, or that the real one lacks, and can choose the wrong order."], "values": {"sites": {"Sn": {"isomer_shift_mm_per_s": 1.81, "quadrupole_splitting_mm_per_s": -1.35, "Vzz_1e21_V_per_m2": 16.3, "asymmetry": 0, "Vzz_axis": "along c", "contact_hyperfine_field_T": null}}}, "structure": {"cell": {"a": 7.977, "c": 3.597}, "sites": [["Sc", "3f", 0.3949, 0, 0], ["Sc", "3g", 0.7622, 0, 0.5], ["Ni", "1a", 0, 0, 0], ["Sn", "2d", "1/3", "2/3", 0.5]], "relaxed_in": "r²SCAN", "starting_structure": "a calculated one from the Alexandria database"}, "ground_state": {"method": "r²SCAN", "program": "dft", "energy_above_hull_meV_per_atom": 15, "magnetic_order": "ferromagnetic"}, "notes_on_the_results": {"notes": ["At Sn the calculation gives a contact hyperfine field of −9.0 T, counted as positive along the crystal's net spin moment.", "By Löwdin's projections, Sn's valence shell holds 1.45 s and 3.49 p electrons, of which the p orbital along the axis of Vzz holds 1.01 electrons, and the two across it 1.24 each on average. These counts move charge from anions to cations, so they compare only between sites with like neighbours, and to about 0.03 electron. In our tests such counts followed large changes of a gradient, but not always those of about 10%. In a few test crystals an s electron was worth about +3.6 mm/s of shift, and a p electron −0.4."]}, "run_times": {"this_property": ["r²SCAN single point with electric field gradients, 2 runs (9 atoms, spin-polarised): 69 s (1,152 k-points) and 1.8 min (2,783 k-points) on 16 vCPUs (AMD EPYC).", "r²SCAN single point (9 atoms, 504 k-points, spin-polarised): 2.7 min on 4 vCPUs (AMD EPYC).", "Together these used 58 vCPU-minutes."]}}